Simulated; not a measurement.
{"formula": "AgSbTe2", "space_group": "R-3m", "property": "relaxed structure and formation energy", "method": {"name": "r²SCAN+rVV10", "program": "dft", "known_error": "On compounds with a large volume per atom in our tests, it missed measured formation enthalpies by 0.06 eV per atom and volumes by 1.7% on average. Its competing phases and elements may have used any of our builds. Put on one zero, their energies agreed within 0.13 meV per atom in nine of ten, but about one magnetic run in fifty ended in another state."}, "notes": ["A learned potential took the relaxation's first steps, and DFT finished it. No distortion of lower symmetry was looked for, except any that an order of spins or orbitals brings, so the crystal may be unstable against one.", "The values with spin–orbit coupling rest on a further run, with no atom moved. All the others leave it out.", "The hull is built from a list of measured and predicted phases of these elements, in the same method. Most of those were relaxed by a learned potential and then loosely by DFT, which in a few left the potential's cell as it was.", "In our tests the cohesive energies of 22 transition metals missed by 0.4 eV per atom on average, and a compound carries its elements' errors in proportion.", "The states at the Fermi level are averaged over about 0.1 eV.", "The formation energy is relative to fcc Ag, rhombohedral Sb and trigonal Te.", "r²SCAN+rVV10 puts Cu's and Ag's filled d levels too high, so such a compound's gap is typically 0.6 to 1.1 eV too narrow, and can close."], "structure": {"cell": {"a": 4.314, "c": 20.698}, "sites": [["Ag", "3a", 0, 0, 0], ["Sb", "3b", 0, 0, 0.5], ["Te", "6c", 0, 0, 0.2541]], "relaxed_in": "r²SCAN+rVV10", "before_relaxation": {"source": "a calculated one from the Materials Project", "space_group": "R-3m", "cell": {"a": 4.375, "c": 20.887}, "sites": [["Ag", "3a", 0, 0, 0], ["Sb", "3b", 0, 0, 0.5], ["Te", "6c", 0, 0, 0.2537]]}}, "values": {"formation_energy_eV_per_atom": -0.1, "energy_above_hull_meV_per_atom": 11, "cohesive_energy_eV_per_atom": 2.84, "band_gap_eV": 0.0, "states_at_fermi_level_per_eV_per_atom": 0.25, "unenhanced_sommerfeld_coefficient_mJ_per_K2_per_mol_of_atoms": 0.58, "density_g_per_cm3": 7.24, "volume_Å3_per_atom": 27.8, "magnetic_order": "none", "formation_energy_with_spin_orbit_eV_per_atom": -0.091, "band_gap_with_spin_orbit_eV": 0.0, "states_at_fermi_level_with_spin_orbit_per_eV_per_atom": 0.25, "dimensions_of_bonding": 3, "is_polar": false, "nearest_neighbours_Å": {"Ag–Te": 2.98, "Sb–Te": 3.08}, "neighbours": {"Ag": "6 Te at 2.98 Å [AgTe₆ octahedron]", "Sb": "6 Te at 3.08 Å [SbTe₆ octahedron]", "Te": "3 Ag at 2.98 Å and 3 Sb at 3.08 Å"}, "lowest_mixture_of_other_formulas": [{"formula": "Sb2Te3", "space_group": "R-3m", "share_of_atoms": 0.625, "formation_energy_eV_per_atom": -0.128, "structure_is_from": "the Materials Project"}, {"formula": "Ag2Te", "space_group": "P2_1/c", "share_of_atoms": 0.375, "formation_energy_eV_per_atom": -0.081, "structure_is_from": "the Materials Project"}], "energy_above_that_mixture_meV_per_atom": 11}, "measured": ["Measured on AgSbTe2 (alloy, Fm-3m): band gap 0.3 eV (optical reflectance).", "Measured on AgSbTe2 (alloy, Fm-3m): band gap 0.38 eV (infrared diffuse reflectance edge).", "Measured on AgSbTe2 (Fm-3m): density 7.12 g/cm³ (composition may be Ag19Sb29Te52).", "Measured on AgSbTe2 (Fm-3m): density 7.12 g/cm³ (composition possibly Ag19Sb29Te52).", "Measured on AgSbTe2 (Fm-3m): formation enthalpy -0.115 eV/atom (298 K, EMF).", "Measured on AgSbTe2 (Fm-3m): formation enthalpy -44.5 kJ/mol, or -0.115 eV/atom (298 K, EMF).", "Measured on AgSbTe2 (Fm-3m): formation enthalpy -44.5 kJ/mol (298 K, EMF).", "Measured on AgSbTe2 (alloy, Fm-3m): optical gap 0.38 eV (295 K, infrared diffuse reflectance onset).", "Measured on AgSbTe2 (P4/mmm): volume 27.91 Å³/atom (293 K, diffraction)."], "notes_on_the_results": {"notes": ["Through its 6 Te, Ag shares edges with 6 Ag and 6 Sb, and corners with 6 Sb. Through its 6 Te, Sb shares edges with 6 Ag and 6 Sb, and corners with 6 Ag.", "Another structure of this formula, one built by analogy in space group C2/c, lies 6 meV per atom above the crystal.", "The relaxed crystal is itself among the listed phases, one from the Materials Project, and the Materials Project or the COD lists a sample in its space group.", "No lower state came from starting with parallel spins.", "It has no gap, as the valence and conduction bands overlap, by at least 0.45 eV.", "With spin–orbit coupling it has no gap, as the valence and conduction bands overlap by at least 0.45 eV. Without it there is none, as they overlap by at least 0.45 eV. The two overlaps come from different k-points, so a change in them needn't all be the coupling's."]}, "run_times": {"relaxation_and_ground_state": ["r²SCAN+rVV10 single point, 4 runs (4 atoms): from 4 s (108 k-points, spin-polarised) to 11 s (256 k-points, spin-polarised, light settings) on 4 vCPUs, summing to 25 s.", "r²SCAN+rVV10 relaxation, 3 runs (4 atoms): from 6 s (196 k-points, 5 steps) to 30 s (2,048 k-points, 6 steps) on 4 vCPUs, summing to 46 s.", "r²SCAN+rVV10 single point with band energies, 4 runs (4 atoms, 500 k-points): from 7 s (bands at 37 k-points) to 15 s (bands at 213 k-points) on 4 vCPUs, summing to 44 s.", "r²SCAN+rVV10 single point with density of states (4 atoms, 1,323 k-points): 6 s on 4 vCPUs (AMD EPYC 9R45).", "r²SCAN+rVV10+SOC single point with density of states (4 atoms, 1,323 k-points): 15 s on 16 vCPUs (Intel Xeon).", "r²SCAN+rVV10+SOC single point with band energies (4 atoms, 1,323 k-points, bands at 11 k-points): 34 s on 4 vCPUs (Intel Xeon 6975P-C).", "Together these used 14 vCPU-minutes."]}}